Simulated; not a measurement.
{"formula": "Pb5Zr2Ti3O15", "space_group": "Pmm2", "property": "piezoelectric response", "method": {"name": "r²SCAN, from the Berry phases and stresses of strained cells, the Born charges and the vibrations at Γ, at 0 K", "program": "dft", "known_error": "In our tests of r²SCAN on three crystals like wurtzite, d₃₃ was 2 to 20% from the measured one, and a soft crystal's coefficients, or those whose electrons' and atoms' parts largely cancel, can be much further off."}, "notes": ["The coefficients are the independent ones of one domain, in Voigt's notation, with x along a and y in the plane of a and b. e is for a held strain, and d for a free crystal. Both change sign in the inverted crystal.", "The values leave out spin–orbit coupling.", "The remaining notes are on the crystal's structure and ground state.", "The gap in r²SCAN is typically 20 to 30% too narrow, by our tests."], "caution": "Some of these results are doubtful; see the notes after them.", "structure": {"cell": {"a": 3.986, "b": 19.749, "c": 4.356}, "sites": [["Pb", "1a", 0, 0, 0], ["Pb", "2g", 0, 0.2096, -0.0001], ["Pb", "2g", 0, 0.4034, -0.0016], ["Zr", "2h", 0.5, 0.1049, 0.4406], ["Ti", "1d", 0.5, 0.5, 0.447], ["Ti", "2h", 0.5, 0.3066, 0.4475], ["O", "1b", 0, 0.5, 0.3573], ["O", "1c", 0.5, 0, 0.3588], ["O", "1d", 0.5, 0.5, 0.8467], ["O", "2g", 0, 0.1051, 0.3404], ["O", "2g", 0, 0.3064, 0.3561], ["O", "2h", 0.5, 0.1039, 0.89], ["O", "2h", 0.5, 0.2108, 0.3495], ["O", "2h", 0.5, 0.3062, 0.8479], ["O", "2h", 0.5, 0.4034, 0.3455]], "relaxed_in": "r²SCAN", "starting_structure": "a calculated one from the Materials Project"}, "values": {"largest_longitudinal_e_C_per_m2": null, "largest_longitudinal_d_pC_per_N": null, "largest_shear_d_pC_per_N": null, "size_of_hydrostatic_d_pC_per_N": null, "largest_longitudinal_g_mV_m_per_N": null, "largest_thickness_coupling_k2_percent": null, "largest_shear_thickness_coupling_k2_percent": null, "largest_clamped_film_e31f_C_per_m2": null, "largest_harvesting_figure_GPa": null, "e_C_per_m2": null, "d_pC_per_N": null}, "ground_state": {"method": "r²SCAN", "program": "dft", "energy_above_hull_meV_per_atom": 27, "magnetic_order": "none"}, "notes_on_the_results": {"notes": ["No reliable coefficients were found. With the atoms free, the lowest eigenvalue of the elastic constants, which counts a shear's constant twice, is −32.9 GPa. That rests on the vibration at 15 cm⁻¹, a small error in which would change it greatly, so the calculation can't tell whether the crystal is mechanically stable. The lowest eigenvalue belongs to the strain ε₅, with x along a and y in the plane of a and b. What the strained cells gave in r²SCAN follows. Those numbers are for a cell that is held in this shape, and don't count as results. Elastic constants, with the atoms free and no field: C₁₁ = 221, C₁₂ = 87.2, C₁₃ = 80.4, C₂₂ = 235, C₂₃ = 79.2, C₃₃ = 77.8, C₄₄ = 36.8, C₅₅ = −16.5 and C₆₆ = 88.5 GPa. Piezoelectric stress coefficients, with x along a and y in the plane of a and b: e₁₅ = 18.08, e₂₄ = 6.22, e₃₁ = 0.94, e₃₂ = 1.03 and e₃₃ = 3.03 C/m².", "The lowest vibration at Γ, at 15 cm⁻¹, is too near zero to tell whether the crystal would distort."]}, "run_times": {"this_property": ["r²SCAN DFPT Γ-point phonons, permittivity and Born charges with their ground state (25 atoms, 40 k-points, further k-points of its own for the field's response): 2.0 min on 16 vCPUs (AMD EPYC).", "r²SCAN DFPT Γ-point phonons with their ground state (25 atoms, 180 k-points): 5.2 min on 16 vCPUs (AMD EPYC).", "r²SCAN single point with Berry-phase polarisation (25 atoms, 84 k-points): 65 s on 4 vCPUs (AMD EPYC).", "r²SCAN single point with Berry-phase polarisation, 6 runs (25 atoms, 84 k-points): 18 to 21 s each on 16 vCPUs (AMD EPYC), summing to 2.0 min.", "Together these used 2.5 vCPU-hours."]}}